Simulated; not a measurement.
{"formula": "FrCeS2", "space_group": "P6_3/mmc", "property": "magnetic ground state among collinear orders", "method": {"name": "r²SCAN+rVV10", "program": "dft", "known_error": "On compounds of Ce, Yb and the actinides in our tests, it told rightly whether a magnet has a net moment or is an antiferromagnet in 29 of 41, and gave moments to 30 of 43 that have no magnetic order."}, "notes": ["The moments are spins alone, and a site's is that within a sphere whose radius is about 0.4 of its atom's shortest bond.", "The values with spin–orbit coupling rest on a further run, with no atom moved and the spins started along c. All the others leave it out. A small change in Ce's spin doesn't show that the coupling matters little.", "Nearly all the compounds of Fr from which the hull is built are copies of like elements' compounds, so a missing competing phase is likelier than usual.", "r²SCAN leaves the 4f electron of trivalent Ce at the Fermi level, which can make an insulator a metal. A partly filled 4f shell has several states in r²SCAN, and a calculation can end in one that is up to 0.1 eV per atom above the lowest.", "Beside the open 4f shell of trivalent Ce, Eu or Yb, the gap in r²SCAN+rVV10 usually opens at the 4f levels, and was 4 to 8 times too narrow in our tests on five oxides.", "The moment on Ce is the spin alone, without the orbital moment, which opposes the spin and is usually larger."], "caution": "Some of these results are doubtful; see the notes after them.", "structure": {"cell": {"a": 4.269, "c": 16.335}, "sites": [["Fr", "2c", "1/3", "2/3", 0.25], ["Ce", "2a", 0, 0, 0], ["S", "4f", "1/3", "2/3", 0.5917]], "relaxed_in": "r²SCAN+rVV10", "starting_structure": "a guess, made by putting other elements into another crystal's structure, with its cell estimated from like compounds, by learned potentials and a fit to DFT's volumes"}, "values": {"magnetic_order": "ferromagnetic", "kind_of_order_is_decided_in_this_method": false, "net_moment_μB_per_formula_unit": 1.0, "magnetisation_T": 0.09, "site_moments_μB": {"Ce": 0.99}, "with_spin_orbit": {"sizes_of_spin_moments_μB": {"Ce": 0.98}, "net_spin_moment_μB_per_formula_unit": 0.99}, "without_it_on_the_same_k_points": {"sizes_of_spin_moments_μB": {"Ce": 0.99}, "net_spin_moment_μB_per_formula_unit": 1.0}, "list_of_orders": [{"order": "spins opposed in 2/3 of the Ce–Ce pairs at 4.27 Å, 1/3 at 7.39 Å and all at 8.17 Å", "energy_meV_per_magnetic_atom": -0.1}, {"order": "parallel spins", "energy_meV_per_magnetic_atom": 0}, {"order": "spins opposed in none of the Ce–Ce pairs at 4.27 Å, none at 7.39 Å and half at 8.17 Å", "energy_meV_per_magnetic_atom": 0.0}, {"order": "spins opposed in none of the Ce–Ce pairs at 4.27 Å, none at 7.39 Å and all at 8.17 Å", "energy_meV_per_magnetic_atom": 0.0}]}, "ground_state": {"method": "r²SCAN+rVV10", "program": "dft", "energy_above_hull_meV_per_atom": 0}, "notes_on_the_results": {"notes": ["By their coarse meshes of k-points, the list's energies can be several meV off.", "The lowest orders that were compared lie within 1 meV per magnetic atom of each other, so in this method the crystal would order only below about 10 K, if at all, unless other pairs of spins couple more strongly.", "The magnetic order is undecided, since the lowest states are too close to rank with confidence. One of them has opposed spins and no net moment, and the values are for another.", "No state is clearly lower than this one, of those found from eight collinear starts. The list's distances and energies, per Ce, are from rougher runs with fewer k-points, on the structure relaxed from parallel spins. With the full k-points, and relaxed only where that promised a gain, the best other state lies 0.1 meV per Ce lower. That is so slight that parallel spins are shown by convention. The gap depends on the order: in r²SCAN+rVV10 and on the same k-points, another state, with opposed spins and no net moment, has a gap that is 0.08 eV wider. The list leaves out further states, from +0.1 up."]}}